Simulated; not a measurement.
{"formula": "Eu2CdZn", "space_group": "P4/mmm", "property": "Bader charges", "method": {"name": "r²SCAN, with Bader's analysis of the density", "program": "our DFT code", "known_error": "In our tests on over 100 crystals, our DFT code's and VASP's mean charges of an element differed by 0.01 e in the median, and by about 0.3 e at most, in perchlorates, where our DFT code's match a calculation with all the electrons."}, "notes": ["A Bader charge is not an oxidation state: in a salt it's usually smaller, and in an alloy it also counts how the atoms share the space.", "Our own script averages the atoms' charges, and gives any maximum of the density on a bond between two like atoms of a non-metal or metalloid to those atoms.", "Electrons between the atoms, as in an electride, count as an atom's unless the density has a maximum there.", "The remaining notes are on the crystal's structure and ground state.", "r²SCAN puts Eu's filled 4f levels too high, which narrows the gap of a compound of divalent Eu or closes it, and its volume can be 5% too small.", "r²SCAN can choose the wrong magnetic order in a metal."], "caution": "The crystal's structure or ground state is in some doubt; see the notes after the results.", "structure": {"cell": {"a": 3.817, "c": 7.606}, "sites": [["Eu", "2g", 0, 0, 0.2648], ["Cd", "1c", 0.5, 0.5, 0], ["Zn", "1d", 0.5, 0.5, 0.5]], "relaxed_in": "r²SCAN", "starting_structure": "a calculated one from the Alexandria database"}, "values": {"mean_charges_e": {"Eu": 1.1, "Cd": -1.05, "Zn": -1.15}, "mean_basin_volumes_Å3": {"Eu": 23.1, "Cd": 34.6, "Zn": 30.0}}, "ground_state": {"method": "r²SCAN", "program": "our DFT code", "energy_above_hull_meV_per_atom": 2, "magnetic_order": "antiferromagnetic"}, "notes_on_the_results": {"notes": ["The remaining notes are on the crystal's structure and ground state.", "Learned potentials relaxed some other structures of this formula and put them higher, and DFT didn't calculate them, so one may still be lower."]}, "run_times": {"this_property": ["Our DFT code, r²SCAN single point with Bader charges (8 atoms, 392 k-points, spin-polarised): 59 s on 4 vCPUs (Intel Xeon)."]}}